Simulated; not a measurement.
{"formula": "SrCo2Al9", "space_group": "P6/mmm", "property": "orbital make-up of the electronic states", "method": {"name": "r²SCAN, with Löwdin's projections of the states", "program": "our DFT code", "known_error": "In our tests on 61 crystals, our DFT code and VASP agreed within 0.05 eV on a centre and 1 point on a share nine times in ten, but another choice of orbitals often changes a share by 10 to 60% of itself, and typically moves a centre by 0.1 eV, or by 0.3 for an early metal's d and 0.7 for a metal's p."}, "notes": ["Our DFT code projects the states on free atoms' orbitals, made orthogonal by Löwdin's method, and our own script averages over energy, so counts and shares are approximate.", "A shell's centre is the mean energy of the middle 80% of its filled states, over all its element's atoms, and its marks are the means around their 10% and 90% points. Its count includes its share of the bonds, so a formally empty shell has one too.", "Energies are from the Fermi level, and states are counted down to −12 eV, or −17 for Al 3p. A shell may have gaps between its marks, so its centre is a mean and needn't be a level. Weight in a distant band can pull a mark far out, and the centre too.", "Densities of states are of both spins, and are converged to about 5%, except beside narrow peaks and in dips. Those at the Fermi level are averaged over about 0.1 eV, so beside a steep edge they take in its tail.", "The rest of the states lies in shells that aren't named, such as most elements' outer s, or in no orbital, as between the atoms. Most metals' empty p shells aren't projected on, so their neighbours' counts and shares take in part of that weight.", "The empty d shell of Sr is projected on for the shares, and not for the counts.", "The d shell of Sr is wide enough to take in part of the neighbours' states, so its weight at the Fermi level can be too high."], "values": {"filled_shells": {"Co 3d": {"electrons_per_atom": 8.1, "centre_eV": -2.15, "lower_mark_eV": -3.6, "upper_mark_eV": -0.9}, "Al 3p": {"electrons_per_atom": 2.3, "centre_eV": -3.62, "lower_mark_eV": -7.9, "upper_mark_eV": -0.8}}, "states_at_the_fermi_level_per_eV_per_atom": 0.13, "mean_states_per_eV_per_atom_in_ranges_from_the_fermi_level": {"−1.5 to 0 eV": 0.5, "−0.3 to 0 eV": 0.17, "0 to 0.3 eV": 0.11, "0 to 1.5 eV": 0.32}, "shares_at_the_fermi_level_percent": {"Al 3p": 55, "Co 3d": 23, "Sr 4d": 8, "the rest": 14}, "states_at_the_fermi_level_per_eV_per_atom_of_its_element": {"Sr 4d": 0.13, "Co 3d": 0.18, "Al 3p": 0.094}}, "structure": {"cell": {"a": 7.85, "c": 3.899}, "sites": [["Sr", "1a", 0, 0, 0], ["Co", "2c", "1/3", "2/3", 0], ["Al", "3f", 0.5, 0, 0], ["Al", "6m", 0.2152, 0.4304, 0.5]], "relaxed_in": "r²SCAN", "starting_structure": "a calculated one from the Materials Project"}, "ground_state": {"method": "r²SCAN", "program": "our DFT code", "energy_above_hull_meV_per_atom": 0, "magnetic_order": "none"}, "notes_on_the_results": {"notes": ["Within 1.5 eV of the Fermi level the density of states, per eV and atom and averaged over about 0.1 eV, is highest (0.91) at −1.10 eV. Within 1.5 eV of the Fermi level it is lowest (0.100) at +0.25 eV."]}, "run_times": {"this_property": ["Our DFT code, r²SCAN single point with density of states, 2 runs (12 atoms, 324 k-points, 1,700-point k-mesh for the density of states): 9 to 12 s each on 16 vCPUs (AMD EPYC).", "Of these, the runs added for the analysis of the shells used 2.4 vCPU-minutes.", "Of these, the runs added for the analysis of the Fermi level used 3.2 vCPU-minutes."]}}